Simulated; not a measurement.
{"formula": "Y4HfN5", "space_group": "I4", "property": "optical response and colour of a metal", "method": {"name": "r²SCAN", "program": "dft", "known_error": "In our tests on 21 metals, its reflectance near 633 nm missed the measured one by 4 percentage points in the median, but by 19 to 28 in copper, TiN and AuAl₂, and in an earlier test by 38 in VN."}, "notes": ["The spectrum is that of independent particles, without local fields or spin–orbit coupling. The free electrons' damping isn't calculated, but taken as 0.1 eV. The transitions between bands are smeared by 0.1 eV, and their lifetimes, which would smooth peaks and dips, are left out.", "A reflectance is a flat surface's at normal incidence, and the colour is that of its mirror reflection in daylight. They and ε are means over polarisations. The film is free-standing and has that mean ε, and the sunlight is AM1.5G. The sphere is far smaller than the wavelength, and a value for a range is a mean over photon energy. The dip is the lowest clear local minimum from 390 to 750 nm, and its place is only rough.", "The lowest plasmon is taken as the first energy at which ε₁ rises through zero with an ε₂ under 2, or under 5 if that zero is sharp. The strongest peak of energy loss can lie far higher."], "structure": {"cell": {"a": 7.597, "c": 4.814}, "sites": [["Y", "8c", 0.1005, 0.2993, 0], ["Hf", "2a", 0, 0, 0.5067], ["N", "2a", 0, 0, -0.0091], ["N", "8c", 0.0942, 0.2839, 0.5002]], "relaxed_in": "r²SCAN", "starting_structure": "a calculated one from the Alexandria database"}, "values": {"unscreened_plasma_energy_of_free_electrons_eV": 4.04, "least_unscreened_plasma_energy_over_polarisations_eV": 3.91, "polarisation_of_plasmon_and_onset": "none, as they are those of the mean ε", "lowest_plasmon_eV": 1.67, "interband_onset_eV": null, "width_of_clear_window_above_plasmon_eV": 0.87, "reflectance_percent": {"450 nm": 23, "550 nm": 13, "633 nm": 5, "650 nm": 4}, "permittivity_at_633_nm": {"ε1": 2.4, "ε2": 0.38}, "dip_in_reflectance": {"wavelength_nm": 680, "reflectance_percent": 2}, "interband_ε2": {"0.5 eV": 16, "0.75 eV": 3.5, "1 eV": 1.4, "1.25 eV": 0.78, "1.5 eV": 0.58, "2 eV": 0.15, "3 eV": 3.9, "5 eV": 4.3}, "colour_CIELAB": {"L*": 42, "a*": -7, "b*": -21, "C*": 23}, "sunlight_absorbed_by_an_opaque_piece_percent": 56, "daylight_through_a_10_nm_film_percent": 92, "width_of_hyperbolic_range_eV": 0.0, "absorption_of_a_small_sphere_in_water_um2_per_um3": {"400 to 700 nm": 4.1, "700 to 1350 nm": 30}, "mean_interband_ε2_from_800_to_2500_nm": 3.0}, "ground_state": {"method": "r²SCAN", "program": "dft", "energy_above_hull_meV_per_atom": 12, "magnetic_order": "none"}, "notes_on_the_results": {"notes": ["The free electrons' plasma energy is 4.04 eV (3.9 across c and 4.3 along c). With the transitions between bands, the lowest plasmon lies at 1.67 eV, where the mean ε₁ rises through zero and ε₂, with the free electrons' part, is 0.71. By axis, the lowest plasmons are: 1.69 eV across c and 1.64 eV along c.", "Up to 8 eV, the mean ε₂ of the transitions between bands has a local peak of 5.2 at 3.6 eV. It is already over 1 at 0.3 eV, the lowest energy that is looked at, so no onset is given. But it falls under 1 higher up. Counting only energies below 5 eV, it stays there longest from 1.13 eV, and that stretch ends at 2.54 eV. It stays under 1 from the plasmon up to 2.54 eV, which is a clear window of 0.87 eV.", "Between 0.5 and 5 eV, a small sphere of it in water absorbs with its most prominent peak at 1.38 eV, where its cross-section for each volume is 113 μm² per μm³ and ε is −3.2 + 0.98i for the polarisation that absorbs most. The sphere's plasmon needs ε₁ near −3.5 and a small ε₂."]}, "run_times": {"this_property": ["r²SCAN single point with independent-particle optics (10 atoms, 500 k-points, 69 empty bands): 29 min on 4 vCPUs (AMD EPYC)."]}}